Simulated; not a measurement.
{"formula": "La8AgZn2", "space_group": "C2/m", "property": "relaxed structure and formation energy", "method": {"name": "r²SCAN", "program": "dft", "known_error": "On alloys and other crystals with few anions or none in our tests, it missed measured formation enthalpies by 0.05 eV per atom and volumes by 1.5% on average. Its competing phases and elements may have used any of our builds. Put on one zero, their energies agreed within 0.13 meV per atom in nine of ten, but about one magnetic run in fifty ended in another state."}, "notes": ["The hull is built from a list of measured and predicted phases of these elements, in the same method. Most of those were relaxed by a learned potential and then loosely by DFT, which in a few left the potential's cell as it was.", "In our tests the cohesive energies of 22 transition metals missed by 0.4 eV per atom on average, and a compound carries its elements' errors in proportion.", "The states at the Fermi level are averaged over about 0.1 eV.", "A label such as La1 counts that element's sites, in the structure's order.", "The formation energy is relative to double hcp La, fcc Ag and hcp Zn.", "Our list of phases has no other structure of this formula, so none was compared."], "values": {"formation_energy_eV_per_atom": -0.162, "energy_above_hull_meV_per_atom": 19, "cohesive_energy_eV_per_atom": 3.55, "band_gap_eV": 0.0, "states_at_fermi_level_per_eV_per_atom": 0.87, "unenhanced_sommerfeld_coefficient_mJ_per_K2_per_mol_of_atoms": 2.06, "density_g_per_cm3": 6.47, "volume_Å3_per_atom": 31.48, "magnetic_order": "none", "dimensions_of_bonding": 3, "is_polar": false, "nearest_neighbours_Å": {"La–Zn": 3.02, "La–Ag": 3.18}, "neighbours": {"La1": "1 Ag at 3.27 Å, 10 La at 3.52 to 4.02 Å and 2 Zn at 3.65 Å", "La2": "3 Zn (1 at 3.07 and 2 at 3.18 Å), 1 Ag at 3.18 Å and 9 La at 3.49 to 4.14 Å", "La3": "3 Zn (1 at 3.02 and 2 at 3.43 Å) and 8 La at 3.49 to 4.00 Å [1 more Zn at 4.00 Å]", "La4": "1 Zn at 3.14 Å, 2 Ag at 3.23 Å and 8 La at 3.62 to 3.80 Å", "Ag": "8 La (2 at 3.18, 4 at 3.23 and 2 at 3.27 Å) [cube]", "Zn": "9 La at 3.02 to 3.65 Å"}, "energy_above_that_mixture_meV_per_atom": 19}, "structure": {"cell": {"a": 18.869, "b": 5.348, "c": 7.016, "beta": 102}, "sites": [["La", "4i", 0.0897, 0, 0.4521], ["La", "4i", 0.1645, 0, 0.9555], ["La", "4i", 0.3016, 0, 0.6891], ["La", "4i", 0.4708, 0, 0.2313], ["Ag", "2a", 0, 0, 0], ["Zn", "4i", 0.3071, 0, 0.2616]], "relaxed_in": "r²SCAN", "before_relaxation": {"source": "a calculated one from the Alexandria database", "space_group": "C2/m", "cell": {"a": 18.917, "b": 5.295, "c": 7.138, "beta": 103.9}, "sites": [["La", "4i", 0.0903, 0, 0.4577], ["La", "4i", 0.1654, 0, 0.9628], ["La", "4i", 0.3017, 0, 0.6886], ["La", "4i", 0.4729, 0, 0.2319], ["Ag", "2a", 0, 0, 0], ["Zn", "4i", 0.3114, 0, 0.2693]]}}, "notes_on_the_results": {"notes": ["DFT reaches this structure both by itself and after a learned potential has taken the relaxation's first steps. No distortion of lower symmetry was looked for, except any that an order of spins or orbitals brings, so the crystal may be unstable against one.", "No lower state came from starting with parallel or opposed spins."]}, "run_times": {"relaxation_and_ground_state": ["The learned potential PET-MAD, first guess at the structure, which DFT may not use (11 atoms): 14 s on 4 vCPUs (AMD EPYC).", "r²SCAN single point, 4 runs (11 atoms): from 19 s (100 k-points, light settings) to 72 s (36 k-points, spin-polarised) on 4 vCPUs (AMD EPYC), summing to 3.0 min.", "r²SCAN single point, 17 runs: from 14 s (11 atoms, 100 k-points, spin-polarised, light settings) to 44 s (22 atoms, 50 k-points, spin-polarised, light settings) on 16 vCPUs (AMD EPYC), summing to 6.1 min.", "r²SCAN relaxation, 5 runs (11 atoms): from 18 s (120 k-points, 4 steps) to 1.7 min (120 k-points, spin-polarised, 9 steps) on 16 vCPUs (AMD EPYC), summing to 5.1 min.", "r²SCAN single point with band energies (11 atoms, 144 k-points, bands at 225 k-points): 24 s on 16 vCPUs (AMD EPYC).", "Together these used 3.3 vCPU-hours."]}}